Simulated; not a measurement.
{"formula": "Ba3Fe2RhO9", "space_group": "P6_3mc", "property": "refractive index and optical absorption", "method": {"name": "r²SCAN+U by independent particles, moved to HSE06's gap, without excitons, local fields, phonons or spin–orbit coupling", "program": "dft", "known_error": "We have no test on magnets, and in our tests on 54 other crystals with direct gaps over 1.2 eV, it missed the refractive index measured below the gap by 3% on average."}, "notes": ["The onsets share the error of HSE06's gap. In our tests on 44 magnetic insulators of 3d metals, HSE06 missed the measured gap, mostly an edge of absorption, by 0.7 eV on average, and was usually too wide.", "The remaining notes are on the crystal's structure and ground state.", "r²SCAN+U can choose the wrong magnetic order, or give one to a crystal that really has none."], "caution": "Some of these results are doubtful; see the notes after them.", "values": {"refractive_index_at_long_wavelengths": 2.88, "electronic_permittivity": 8.31, "refractive_index_at_589_nm": 2.93, "refractive_index_at_589_nm_by_polarisation": {"across c": 3.08, "along c": 2.72}, "birefringence_at_long_wavelengths": 0.315, "birefringence_at_589_nm": 0.36, "abbe_number": null, "onset_of_direct_absorption_at_1_per_μm_eV": 1.16, "onset_above_band_gap_eV": 0.14, "onset_of_direct_absorption_at_10_per_μm_eV": 1.4, "direct_absorption_at_589_nm_per_μm": 39, "efficiency_of_an_ideal_solar_cell_0.5_μm_thick_by_direct_absorption_percent": 28.1}, "structure": {"cell": {"a": 5.74, "c": 14.092}, "sites": [["Ba", "2a", 0, 0, 0], ["Ba", "2b", "1/3", "2/3", 0.1585], ["Ba", "2b", "1/3", "2/3", 0.8415], ["Fe", "2a", 0, 0, 0.2418], ["Fe", "2b", "1/3", "2/3", 0.6036], ["Rh", "2b", "1/3", "2/3", 0.4082], ["O", "6c", 0.1704, 0.8296, 0.3329], ["O", "6c", 0.166, 0.834, 0.6694], ["O", "6c", 0.4842, 0.5158, 0.4958]], "relaxed_in": "r²SCAN+U (U = 2.5 eV on Fe)", "starting_structure": "a guess, made by putting other elements into another crystal's structure, and relaxing or resizing it with learned potentials"}, "ground_state": {"method": "r²SCAN+U", "program": "dft", "energy_above_hull_meV_per_atom": 0, "magnetic_order": "ferrimagnetic", "kind_of_order_is_decided_in_this_method": false}, "notes_on_the_results": {"notes": ["Every transition is moved up by 0.70 eV, which makes the least direct gap 1.06 eV, as in HSE06. The band gap in HSE06 is 1.01 eV, and without phonons nothing is absorbed between the two.", "The transition across r²SCAN+U's least direct gap, at Γ, is forbidden or nearly so: its Kane energy 2|p|²/m is under 0.01 eV. The first transition at that point whose mean Kane energy is 1 eV or more lies 2.88 eV higher.", "The polarisations' onsets lie close together: their spread, from where one reaches 1 per μm to where all do, is 0.02 eV.", "Up to 8 eV, the mean ε₂, smoothed by 0.1 eV, has peaks of 9.2 at 2.1 eV, 7.0 at 4.8 eV and 3.4 at 7.0 eV.", "Light of 589 nm lies above the direct gap, so the index there is the real part of a complex one, which we haven't tested and which can change fast with the wavelength. The mean index doesn't rise from 656 nm to 486, where it is 3.25 and 1.96, so it has no Abbe number.", "Sunlight (AM1.5G) offers 47.5 mA/cm² above the band gap of 1.01 eV, of which a film 500 nm thick on a mirror, with no reflection at its front, absorbs 42.4. With only the radiative loss of a perfect absorber with that gap, a film's efficiency would be 28.1%. That is as uncertain as the absorption near the edge.", "The shift exceeds the gap that it corrects, so the strength of the absorption near the edge is uncertain. Where that absorption is strong, the index is uncertain too, even at long wavelengths. In a magnet one shift for all transitions is crude, and those within an ion's own shell, which colour many such crystals, are missing.", "HSE06 can hold up moments and open a false gap in a compound of a 4d or 5d metal that is really a metal, as many ruthenates and molybdates are.", "The remaining notes are on the crystal's structure and ground state.", "The magnetic order is undecided, since the lowest states are too close to rank with confidence.", "Against the structure on which the magnetic orders were first compared, the lowest one's relaxation shifts atoms by up to 0.10 Å.", "The crystal has moments on Rh, which has no U, and in our tests on such compounds the gap in r²SCAN+U was typically a third of HSE06's.", "The ground state leaves out spin–orbit coupling, which is strong on Rh, and can change or remove the moments, and with them the order and any gap."]}, "run_times": {"this_property": ["HSE06 single point with band energies (30 atoms, 32 k-points, bands at 2 k-points, spin-polarised): 2.5 min on 16 vCPUs (AMD EPYC).", "r²SCAN+U single point with independent-particle optics (30 atoms, 147 k-points, 284 bands, k·p interpolation between the k-points, spin-polarised): 2.5 min on 16 vCPUs (AMD EPYC).", "r²SCAN+U single point with independent-particle optics (30 atoms, 147 k-points, 1 k-point for the optics, 95 empty bands, spin-polarised): 81 s on 16 vCPUs (AMD EPYC).", "Together these used 1.7 vCPU-hours."]}}